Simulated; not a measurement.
{"formula": "Fe6CoPd", "space_group": "R-3m", "property": "electric field gradients and quadrupole couplings", "method": {"name": "r²SCAN", "program": "our DFT code", "known_error": "In our tests on 74 crystals, none a known magnet or with a U, 83 quadrupole couplings lay typically 10% from the measured ones, but small ones can be far off, and in four salts with nearly degenerate d orbitals Fe's Mössbauer splittings were mostly 1.6 to 3 times too large."}, "notes": ["The gradients are for atoms at rest. Vzz is the tensor's principal value of largest size. A coupling is the size of eQVzz/h, for the isotope's tabulated quadrupole moment Q (Stone, IAEA, INDC(NDS)-0833, 2021). A site's number counts its element's sites in the structure's order.", "The gradient at Pd is what is left of large parts that cancel. In our repeats of gradients over 0.3 × 10²¹ V/m² that passed our other checks, our DFT code's and VASP's sizes differed by over a quarter at 3 of 36 sites of Pd and 12 of 55 of Pt.", "The gradients are those of the magnetic state, whose order, uneven filling of the orbitals or slight distortion can give a site a gradient or an asymmetry that the structure's symmetry forbids. Where it makes a site's atoms differ, the largest is given. An NQR line leaves out the hyperfine field of that order, which would split it.", "The remaining notes are on the crystal's structure and ground state.", "r²SCAN puts the magnetic metals Cr, Fe and Co too low in energy beside many of their compounds, so one that has been made can seem unstable, most of all where that element is among its competing phases.", "r²SCAN can give a metal moments that are too large, or that the real one lacks, and can choose the wrong order."], "caution": "Some of these results are doubtful; see the notes after them.", "structure": {"cell": {"a": 4.096, "c": 20.116}, "sites": [["Fe", "6c", 0, 0, 0.1206], ["Fe", "6c", 0, 0, 0.2503], ["Fe", "6c", 0, 0, 0.3713], ["Co", "3a", 0, 0, 0], ["Pd", "3b", 0, 0, 0.5]], "relaxed_in": "r²SCAN", "starting_structure": "a calculated one from the Alexandria database"}, "values": {"sites": {"Fe1": {"Vzz_1e21_V_per_m2": 0.54, "asymmetry": 0.0}, "Fe2": {"Vzz_1e21_V_per_m2": 0.16, "asymmetry": 0.0}, "Fe3": {"Vzz_1e21_V_per_m2": -0.27, "asymmetry": 0.0}, "Co": {"Vzz_1e21_V_per_m2": 0.5, "asymmetry": 0.0, "Vzz_axis": "along c (towards a neighbouring Fe)", "isotope": "59Co", "quadrupole_coupling_size_MHz": 5.04, "highest_NQR_line_MHz": 1.08}, "Pd": {"Vzz_1e21_V_per_m2": -0.91, "asymmetry": 0.0, "isotope": "105Pd", "quadrupole_coupling_size_MHz": 14.5, "highest_NQR_line_MHz": 4.34}}}, "ground_state": {"method": "r²SCAN", "program": "our DFT code", "energy_above_hull_meV_per_atom": 46, "magnetic_order": "ferromagnetic"}, "notes_on_the_results": {"notes": ["By Löwdin's projections, Co's d orbitals hold 7.76 electrons, and dxy + dx²−y² − (dxz + dyz)/2 − dz² is +0.02, with z along the axis of Vzz. These counts move charge from anions to cations, so they compare only between sites with like neighbours, and to about 0.03 electron. A positive imbalance makes Vzz more positive, but uneven p orbitals, which aren't counted, often outweigh it.", "At Fe1, Fe2, Fe3 and Pd, a coarser mesh of k-points may change the gradient by up to a quarter, or by 0.04 × 10²¹ V/m² where it is small."]}, "run_times": {"this_property": ["Our DFT code, r²SCAN single point with electric field gradients, 2 runs (8 atoms, spin-polarised): 37 s (2,048 k-points) and 74 s (4,000 k-points) on 16 vCPUs (AMD EPYC).", "Our DFT code, r²SCAN single point (8 atoms, 864 k-points, spin-polarised): 2.9 min on 4 vCPUs (Intel Xeon).", "Together these used 41 vCPU-minutes."]}}